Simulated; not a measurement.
{"formula": "TiFeCoSn", "space_group": "F-43m", "property": "optical response and colour of a metal", "method": {"name": "r²SCAN", "program": "dft", "known_error": "In our tests on 21 metals, its reflectance near 633 nm missed the measured one by 4 percentage points in the median, but by 19 to 28 in copper, TiN and AuAl₂, and in an earlier test by 38 in VN."}, "notes": ["The spectrum is that of independent particles, without local fields or spin–orbit coupling. The free electrons' damping isn't calculated, but taken as 0.1 eV. The transitions between bands are smeared by 0.1 eV, and their lifetimes, which would smooth peaks and dips, are left out.", "A reflectance is a flat surface's at normal incidence, and the colour is that of its mirror reflection in daylight. They and ε are means over polarisations. The film is free-standing and has that mean ε, and the sunlight is AM1.5G. The sphere is far smaller than the wavelength, and a value for a range is a mean over photon energy. The dip is the lowest clear local minimum from 390 to 750 nm, and its place is only rough.", "These are the figures of the magnetic order that is given, and can change much with that order. The plasma energy and colour can be far off if the moments are false. Its magnetic order, with its orbitals, has less symmetry than the structure, and so adds to any difference between polarisations. Domains, or warmth, would average that part out.", "The lowest plasmon is taken as the first energy at which ε₁ rises through zero with an ε₂ under 2, or under 5 if that zero is sharp. The strongest peak of energy loss can lie far higher. Over 8 eV ε₁ often grazes zero, so the plasmon can be many eV wide, and another zero could have counted. Its energy hasn't been tested against measurement.", "The remaining notes are on the crystal's structure and ground state.", "r²SCAN puts the magnetic metals Cr, Fe and Co too low in energy beside many of their compounds, so one that has been made can seem unstable, most of all where that element is among its competing phases.", "r²SCAN can give a metal moments that are too large, or that the real one lacks, and can choose the wrong order."], "caution": "The crystal's structure or ground state is in some doubt; see the notes after the results.", "values": {"unscreened_plasma_energy_of_free_electrons_eV": 3.45, "polarisation_of_plasmon_and_onset": "in the direction in which the crystal conducts best", "lowest_plasmon_eV": 18.6, "interband_onset_eV": null, "reflectance_percent": {"450 nm": 54, "550 nm": 48, "633 nm": 47, "650 nm": 47}, "permittivity_at_633_nm": {"ε1": 12, "ε2": 18}, "dip_in_reflectance": {"wavelength_nm": 630, "reflectance_percent": 47}, "interband_ε2": {"0.5 eV": 26, "0.75 eV": 29, "1 eV": 20, "1.25 eV": 19, "1.5 eV": 18, "2 eV": 18, "3 eV": 19, "5 eV": 9.9}, "colour_CIELAB": {"L*": 75, "a*": 1, "b*": -5, "C*": 5}, "sunlight_absorbed_by_an_opaque_piece_percent": 48, "daylight_through_a_10_nm_film_percent": 21, "width_of_hyperbolic_range_eV": null, "absorption_of_a_small_sphere_in_water_um2_per_um3": {"400 to 700 nm": 9.9, "700 to 1350 nm": 5.2}, "mean_interband_ε2_from_800_to_2500_nm": 22}, "structure": {"cell": {"a": 6.079}, "sites": [["Ti", "4a", 0, 0, 0], ["Fe", "4c", 0.25, 0.25, 0.25], ["Co", "4d", 0.75, 0.75, 0.75], ["Sn", "4b", 0.5, 0.5, 0.5]], "relaxed_in": "r²SCAN", "starting_structure": "a calculated one from the Open Quantum Materials Database"}, "ground_state": {"method": "r²SCAN", "program": "dft", "energy_above_hull_meV_per_atom": 57, "magnetic_order": "antiferromagnetic"}, "notes_on_the_results": {"notes": ["The free electrons' plasma energy is 3.45 eV (4.1 along a, 4.1 along b and 1.1 along c). The plasmon is given for light polarised in the direction in which the crystal conducts best. That polarisation's ε₁ first rises through zero at 1.13 eV, but with an ε₂ of 21 that is too damped to count as a plasmon. The lowest zero that is sharp, or has little loss, is the plasmon at 18.60 eV.", "Up to 8 eV, the mean ε₂ of the transitions between bands has a local peak of 24 at 2.6 eV. For light polarised in the direction in which the crystal conducts best, the ε₂ of the transitions between bands is already over 1 at 0.3 eV, the lowest energy that is looked at, so no onset is given. A clear window, in which it stays under 1 just above the plasmon, is looked for only where the plasmon lies under 5 eV.", "At 633 nm, depending on the polarisation, the reflectance runs from 44 to 51%, a contrast of 7 points.", "The absorption of a small sphere of it in water has no strong, clear peak between 0.5 and 5 eV, but rises to 51 μm² per μm³ by 5 eV. The sphere's plasmon needs ε₁ near −3.5 and a small ε₂.", "From 0.32 eV to 0.44 eV the crystal is hyperbolic: ε₁ is negative for one polarisation and positive for another, and in both larger in size than ε₂. The loss matters least at 0.40 eV, where ε is −67 + 60i along a and 25 + 23i along c. Its lower end is set by the positive ε₁, and just beyond it ε is 25 + 26i along c. Its upper end is set by the negative ε₁, and just beyond it ε is −50 + 50i along a.", "The order of its spins splits polarisations that the structure makes alike, so its contrast between polarisations and any hyperbolic range may owe something to that order, and aren't given as values.", "The remaining notes are on the crystal's structure and ground state.", "In its magnetic order, a distortion strains the crystal by up to 2.3%, which is averaged out in the structure that is given."]}, "run_times": {"this_property": ["r²SCAN single point with independent-particle optics (8 atoms, 768 k-points, 384-point k-mesh for the optics, 126 bands, k·p interpolation between the k-points, spin-polarised): 3.0 min on 4 vCPUs (AMD EPYC)."]}}